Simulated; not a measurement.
{"formula": "InGeSe", "space_group": "R-3m", "property": "point defect", "of": {"defect": "As on Se's site"}, "method": {"name": "HSE06 supercell at one k-point, with the atoms held where r²SCAN+rVV10 left them after a search in PBEsol, and corrected for its size", "program": "VASP 6.6.1, with our DFT code for the band gap and the permittivities, and pydefect 0.10.1 for the correction", "known_error": "Only two deep acceptors' levels were checked, which were 0.06 and 0.13 eV deeper than measured."}, "notes": ["Charges from +1 to −1 were calculated, in a supercell of 48 atoms whose images lie 10.6 Å apart. There, at one mean-value k-point, away from Γ, VASP relaxed eight defect structures with PBEsol, and then, with r²SCAN+rVV10, the best at each charge that the defect held. A relaxation stops, often at its first step in the second functional, once it is predicted to gain under 4 meV more in the first or 8 meV in the second, and that gain is counted. One that runs out of steps may have up to 50 meV left. The size correction (after Kumagai and Oba) uses a static permittivity of 8.6 to 12.0 by axis, from our DFT code's perturbation theory with r²SCAN. That functional gives this crystal a direct gap of only 0.43 eV, so the permittivity is a rough one, from a coarse k-mesh that avoids the points of high symmetry.", "Only the nearest neighbours are listed, so longer bonds may be left out.", "A shallow level's depth isn't the hybrid's own, since the model takes its mass and permittivity from the study in r²SCAN."], "caution": "The crystal's structure or ground state is in some doubt; see the notes after the results.", "values": {"host_band_gap_eV": 0.75, "stable_charges": [0, -1], "transition_levels": [{"charges": "0/-1", "above_valence_band_eV": 0.02, "below_conduction_band_eV": 0.72, "kind": "shallow acceptor"}]}, "structure": {"cell": {"a": 4.016, "c": 35.146}, "sites": [["In", "6c", 0, 0, 0.2529], ["Ge", "6c", 0, 0, 0.1784], ["Se", "6c", 0, 0, 0.3779]], "relaxed_in": "r²SCAN+rVV10", "starting_structure": "a calculated one from the Alexandria database"}, "ground_state": {"method": "r²SCAN+rVV10", "program": "our DFT code", "energy_above_hull_meV_per_atom": 6, "magnetic_order": "none"}, "notes_on_the_results": {"notes": ["VASP then ran HSE06 on two of the defect's structures and on the perfect cell, with the atoms held. Those are the states that were stable in r²SCAN or might become so, and the hybrid hasn't tested any other charge. The valence-band top is the perfect cell's highest level, moved by r²SCAN's step from its k-point to the true top, and the gap of 0.7 eV is HSE06's by our DFT code.", "As the Fermi level rises through the gap, the defect's charge goes from 0 to −1. (0/−1) is shallow: no deeper state of its hole was found, and a hydrogen-like model with a calculated band mass of 0.2 free-electron masses binds it by roughly 0.023 eV. No positive state was found to be stable in the gap.", "Counting from the valence-band top, the study from r²SCAN+rVV10's energies, in the same gap, has (0/−1) shallow, about 0.023 eV from the valence-band top by a hydrogen-like model.", "At a charge of −1, it has 3 In at 2.60 Å, where Se had 3 In at 2.64 Å.", "The remaining notes are on the crystal's structure and ground state.", "In r²SCAN+rVV10, a gap as narrow as this crystal's is often half the real one, or less."]}, "run_times": {"this_property": ["Our DFT code, r²SCAN single point, 2 runs (6 atoms): 4 s (100 k-points) and 13 s (338 k-points) on 4 vCPUs.", "Our DFT code, r²SCAN single point with band energies, 3 runs (6 atoms): from 6 s (98 k-points, bands at 4 k-points) to 8 s (169 k-points, bands at 88 k-points) on 4 vCPUs, summing to 21 s.", "Our DFT code, HSE06 single point (6 atoms, 98 k-points): 21 s on 16 vCPUs (AMD EPYC).", "Our DFT code, r²SCAN DFPT permittivity and Born charges with their ground state (6 atoms, 64 k-points): 5.1 min on 4 vCPUs (AMD EPYC).", "Our DFT code, r²SCAN DFPT Γ-point phonons with their ground state (6 atoms, 64 k-points): 9.5 min on 4 vCPUs (AMD EPYC).", "pydefect, finite-size charge corrections, 9 runs: 2 to 3 s each on 4 vCPUs (Intel Xeon), summing to 20 s.", "Its runs, timed or not, include those on the perfect crystal, and the semilocal search for the defect's structures."]}}